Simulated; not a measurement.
{"formula": "Sn4SeS3", "space_group": "Pmn2_1", "property": "Bader charges", "method": {"name": "r²SCAN+rVV10, with Bader's analysis of the density", "program": "our DFT code", "known_error": "In our tests on over 100 crystals, our DFT code's and VASP's mean charges of an element differed by 0.01 e in the median, and by about 0.3 e at most, in perchlorates, where our DFT code's match a calculation with all the electrons."}, "notes": ["A Bader charge is not an oxidation state: in a salt it's usually smaller, and in an alloy it also counts how the atoms share the space.", "Our own script averages the atoms' charges, and gives any maximum of the density on a bond between two like atoms of a non-metal or metalloid to those atoms.", "The values leave out spin–orbit coupling."], "caution": "The crystal's structure or ground state is in some doubt; see the notes after the results.", "values": {"mean_charges_e": {"Sn": 1.0, "Se": -0.91, "S": -1.03}, "mean_basin_volumes_Å3": {"Sn": 26.0, "Se": 29.8, "S": 26.9}}, "structure": {"cell": {"a": 11.57, "b": 6.293, "c": 5.887}, "sites": [["Sn", "2a", 0, 0.2325, 0], ["Sn", "2a", 0, 0.7498, 0.479], ["Sn", "4b", 0.2429, 0.2361, 0.4988], ["Se", "2a", 0, 0.807, 0.9533], ["S", "2a", 0, 0.1576, 0.4505], ["S", "4b", 0.2499, 0.1709, 0.9473]], "relaxed_in": "r²SCAN+rVV10", "starting_structure": "a calculated one from the Alexandria database"}, "ground_state": {"method": "r²SCAN+rVV10", "program": "our DFT code", "energy_above_hull_meV_per_atom": 65, "magnetic_order": "none"}, "notes_on_the_results": {"notes": ["The remaining notes are on the crystal's structure and ground state.", "Another structure of this formula, one from OQMD in space group Pm, lies 61 meV per atom below the crystal.", "In r²SCAN+rVV10, a gap as narrow as this crystal's is often half the real one, or less."]}, "run_times": {"this_property": ["Our DFT code, r²SCAN+rVV10 single point with Bader charges (16 atoms, 100 k-points): 19 s on 16 vCPUs (AMD EPYC)."]}}